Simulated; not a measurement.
{"formula": "La2CrNi3As4", "space_group": "P-4m2", "property": "magnetic moments under pressure", "method": {"name": "r²SCAN, from cells of slightly less and more volume with the shape and atoms relaxed, at 0 K", "program": "dft", "known_error": "In our tests of r²SCAN on three strongly magnetic metals, the net moment's fall with pressure was within 12% of the measured one in two of them, but three times too small in YFe₂, and in 29 crystals whose d ln m/d ln V was 1 or more, another meta-GGA found no magnetic order in half, and typically differed by a factor of two in the rest."}, "notes": ["The remaining notes are on the crystal's structure and ground state.", "r²SCAN puts the magnetic metals Cr, Fe and Co too low in energy beside many of their compounds, so one that has been made can seem unstable, most of all where that element is among its competing phases.", "r²SCAN can give a metal moments that are too large, or that the real one lacks, and can choose the wrong order."], "values": {"log_moment_slope_with_log_volume": 0.65, "hydrostatic_bulk_modulus_GPa": 110}, "structure": {"cell": {"a": 4.279, "c": 9.686}, "sites": [["La", "2g", 0, 0.5, 0.2582], ["Cr", "1a", 0, 0, 0], ["Ni", "1b", 0.5, 0.5, 0], ["Ni", "2g", 0, 0.5, 0.6092], ["As", "1c", 0.5, 0.5, 0.5], ["As", "1d", 0, 0, 0.5], ["As", "2g", 0, 0.5, 0.8616]], "relaxed_in": "r²SCAN", "starting_structure": "a calculated one from the Alexandria database"}, "ground_state": {"method": "r²SCAN", "program": "dft", "energy_above_hull_meV_per_atom": 54, "magnetic_order": "ferromagnetic"}, "notes_on_the_results": {"notes": ["With 2% less and more volume (steps of 0.02 in ln V), and the shape and atoms relaxed, in the same magnetic order, the pressure changes by +2.30 and −2.10 GPa, which is a bulk modulus of 110 GPa. Each 1% of volume changes a by 0.34% and c by 0.33%.", "The integral of the spin density's size, which is 0.49 μB per atom, changes by −1.27% when squeezed and by +1.33% when stretched, so d ln m/d ln V is 0.65. The net moment changes by −0.005 and +0.002 μB per formula unit."]}, "run_times": {"this_property": ["r²SCAN relaxation in a fixed cell, 5 runs (10 atoms, 486 k-points, spin-polarised): from 35 s (4 steps) to 58 s (3 steps) on 16 vCPUs, summing to 3.6 min."]}}